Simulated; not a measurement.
{"formula": "Sr4Sb2O", "space_group": "I4/mmm", "property": "effective masses", "method": {"name": "r²SCAN+rVV10 without spin–orbit coupling or phonons, as the bare bands' conductivity masses, averaged over each edge's carriers at 300 K", "program": "The DFT code and BoltzTraP2 26.3.1", "known_error": "In our tests against HSE06 with spin–orbit coupling, r²SCAN's mean masses were 8% off for the electrons of 12 semiconductors and 13% off for the holes of nine, which were mostly too light."}, "notes": ["A carrier's mass is the harmonic mean over directions.", "The distance to the next band is the least at one k-point, among the states within 0.1 eV of the edge.", "Spin–orbit coupling on its heavy atoms can change the masses markedly.", "Spin–orbit coupling splits a degenerate valence top, and can make the holes' density-of-states mass lighter.", "Coordinates of k are in the reciprocal axes of the conventional cell.", "The remaining notes are on the crystal's structure and ground state.", "The gap in r²SCAN+rVV10 is typically 20 to 30% too narrow, by our tests.", "With spin–orbit coupling a gap in r²SCAN+rVV10 is usually too narrow, so it needn't be nearer the real one than the gap without."], "structure": {"cell": {"a": 4.957, "c": 17.209}, "sites": [["Sr", "4c", 0, 0.5, 0], ["Sr", "4e", 0, 0, 0.1681], ["Sb", "4e", 0, 0, 0.362], ["O", "2a", 0, 0, 0]], "relaxed_in": "r²SCAN+rVV10", "starting_structure": "a calculated one from the Materials Project"}, "values": {"electron_mass_mₑ": 0.26, "electron_masses_by_direction_mₑ": {"in the ab plane": 0.19, "along c": 0.89}, "electron_density_of_states_mass_mₑ": 0.31, "effective_density_of_conduction_states_at_300_K_per_cm3": 4.3e+18, "conduction_bottom_at": "zone-boundary point k = (0, 0, 1)", "distance_to_the_next_conduction_band_eV": 0.46, "hole_mass_mₑ": 0.5, "hole_masses_by_direction_mₑ": {"in the ab plane": 0.37, "along c": 1.6}, "hole_density_of_states_mass_mₑ": 1.0, "effective_density_of_valence_states_at_300_K_per_cm3": 2.6e+19, "valence_top_at": "Γ", "distance_to_the_next_valence_band_eV": 0.0}, "ground_state": {"method": "r²SCAN+rVV10", "program": "dft", "energy_above_hull_meV_per_atom": 0, "magnetic_order": "none"}, "notes_on_the_results": {"notes": ["Two bands meet at the valence top."]}, "run_times": {"this_property": ["r²SCAN+rVV10 single point with band energies, 2 runs (7 atoms, 75 k-points): 8 s (bands at 30 k-points) and 16 s (bands at 63 k-points) on 4 vCPUs (AMD EPYC).", "r²SCAN+rVV10 single point with band energies, 4 runs (7 atoms, 75 k-points): from 5 s (bands at 208 k-points) to 11 s (bands at 320 k-points) on 16 vCPUs (AMD EPYC), summing to 30 s.", "BoltzTraP2, band interpolation and Boltzmann transport (7 atoms, 4 bands, 406 irreducible k-points): 9 s on 4 vCPUs (Intel Xeon).", "Together these used 10 vCPU-minutes."]}}